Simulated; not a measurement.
{"formula": "Sr2Rh5B2", "space_group": "R-3m", "property": "electric field gradients and quadrupole couplings", "method": {"name": "r²SCAN", "program": "dft", "known_error": "In our tests on 74 crystals, 83 quadrupole couplings of various elements lay typically 10% from the measured ones, and within 25% four times in five, though small ones can be far off."}, "notes": ["The gradients are for atoms at rest. Vzz is the tensor's principal value of largest size. A coupling is the size of eQVzz/h, for the isotope's tabulated quadrupole moment Q (Stone, IAEA, INDC(NDS)-0833, 2021). A site's number counts its element's sites in the structure's order."], "caution": "Some of these results are doubtful; see the notes after them.", "values": {"sites": {"Sr1": {"Vzz_1e21_V_per_m2": 0.6, "asymmetry": 0.0, "isotope": "87Sr", "quadrupole_coupling_size_MHz": 4.43, "highest_NQR_line_MHz": 0.738}, "Sr2": {"Vzz_1e21_V_per_m2": 14.1, "asymmetry": 0.0, "isotope": "87Sr", "quadrupole_coupling_size_MHz": 104, "highest_NQR_line_MHz": 17.4}, "Rh1": {"Vzz_1e21_V_per_m2": -9.54, "asymmetry": 0.0}, "Rh2": {"Vzz_1e21_V_per_m2": -5.03, "asymmetry": 0.85}, "Rh3": {"Vzz_1e21_V_per_m2": -8.19, "asymmetry": 0.15}, "B1": {"Vzz_1e21_V_per_m2": -0.5, "asymmetry": 0.0, "Vzz_axis": "along c", "isotope": "11B", "quadrupole_coupling_size_MHz": 0.493, "highest_NQR_line_MHz": 0.247}, "B2": {"Vzz_1e21_V_per_m2": -0.24, "asymmetry": 0.0, "Vzz_axis": "along c", "isotope": "11B", "quadrupole_coupling_size_MHz": 0.235, "highest_NQR_line_MHz": 0.117}}}, "structure": {"cell": {"a": 5.568, "c": 31.505}, "sites": [["Sr", "6c", 0, 0, 0.3496], ["Sr", "6c", 0, 0, 0.4509], ["Rh", "3a", 0, 0, 0], ["Rh", "9d", 0.5, 0, 0.5], ["Rh", "18h", 0.1626, 0.8374, 0.9258], ["B", "6c", 0, 0, 0.1183], ["B", "6c", 0, 0, 0.2171]], "relaxed_in": "r²SCAN", "starting_structure": "a guess, made by putting other elements into another crystal's structure, and relaxing or resizing it with learned potentials"}, "ground_state": {"method": "r²SCAN", "program": "dft", "energy_above_hull_meV_per_atom": 0, "magnetic_order": "none"}, "notes_on_the_results": {"notes": ["By Löwdin's projections, B1's p orbital along the axis of Vzz holds 0.87 electrons, and the two across it 0.77 each on average; B2's p orbital along the axis of Vzz holds 0.85 electrons, and the two across it 0.79 each on average. These counts move charge from anions to cations, so they compare only between sites with like neighbours, and to about 0.03 electron. In our tests an imbalance of under 0.2 electron followed the gradient poorly.", "At Sr1, Sr2, Rh1, Rh2 and Rh3, a coarser mesh of k-points may change the gradient by up to a quarter, or by 0.04 × 10²¹ V/m² where it is small.", "Where the asymmetry is near 1, Vzz's sign and axis say little."]}, "run_times": {"this_property": ["r²SCAN single point with electric field gradients, 2 runs (18 atoms): 12 s (392 k-points) and 19 s (722 k-points) on 16 vCPUs (AMD EPYC).", "r²SCAN single point (18 atoms, 392 k-points): 16 s on 16 vCPUs (AMD EPYC).", "Together these used 13 vCPU-minutes."]}}